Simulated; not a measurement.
{"formula": "Y2RuPdGa4", "space_group": "Amm2", "property": "orbital make-up of the electronic states", "method": {"name": "r²SCAN, with Löwdin's projections of the states", "program": "our DFT code", "known_error": "In our tests on 61 crystals, our DFT code and VASP agreed within 0.05 eV on a centre and 1 point on a share nine times in ten, but another choice of orbitals often changes a share by 10 to 60% of itself, and typically moves a centre by 0.1 eV, or by 0.3 for an early metal's d and 0.7 for a metal's p."}, "notes": ["Our DFT code projects the states on free atoms' orbitals, made orthogonal by Löwdin's method, and our own script averages over energy, so counts and shares are approximate.", "A shell's centre is the mean energy of the middle 80% of its filled states, over all its element's atoms, and its marks are the means around their 10% and 90% points. Its count includes its share of the bonds, so a formally empty shell has one too.", "Energies are from the Fermi level, and states are counted down to −12 eV, or −17 for Y 4d, Ga 4s and Ga 4p. A shell may have gaps between its marks, so its centre is a mean and needn't be a level. Weight in a distant band can pull a mark far out, and the centre too.", "Densities of states are of both spins, and are converged to about 5%, except beside narrow peaks and in dips. Those at the Fermi level are averaged over about 0.1 eV, so beside a steep edge they take in its tail.", "The rest of the states lies in shells that aren't named, such as most elements' outer s, or in no orbital, as between the atoms. Most metals' empty p shells aren't projected on, so their neighbours' counts and shares take in part of that weight.", "The d shell of Y is wide enough to take in part of the neighbours' states, so its weight in the filled states and at the Fermi level can be too high."], "structure": {"cell": {"a": 6.623, "b": 4.356, "c": 10.126}, "sites": [["Y", "2a", 0, 0, 0], ["Y", "2b", 0.5, 0, 0.1667], ["Ru", "2a", 0, 0, 0.2848], ["Pd", "2b", 0.5, 0, 0.8794], ["Ga", "4c", 0.1936, 0, 0.7135], ["Ga", "4c", 0.3047, 0, 0.4477]], "relaxed_in": "r²SCAN", "starting_structure": "a calculated one from the Open Quantum Materials Database"}, "values": {"filled_shells": {"Y 4d": {"electrons_per_atom": 2.0, "centre_eV": -2.5, "lower_mark_eV": -6.8, "upper_mark_eV": -0.3}, "Ru 4d": {"electrons_per_atom": 7.5, "centre_eV": -1.87, "lower_mark_eV": -3.8, "upper_mark_eV": -0.5}, "Pd 4d": {"electrons_per_atom": 9.2, "centre_eV": -3.64, "lower_mark_eV": -4.9, "upper_mark_eV": -2.2}, "Ga 4s": {"electrons_per_atom": 1.1, "centre_eV": -6.69, "lower_mark_eV": -8.9, "upper_mark_eV": -2.3}, "Ga 4p": {"electrons_per_atom": 2.2, "centre_eV": -2.86, "lower_mark_eV": -6.9, "upper_mark_eV": -0.5}}, "states_at_the_fermi_level_per_eV_per_atom": 0.68, "mean_states_per_eV_per_atom_in_ranges_from_the_fermi_level": {"−1.5 to 0 eV": 0.67, "−0.3 to 0 eV": 0.68, "0 to 0.3 eV": 0.6, "0 to 1.5 eV": 0.37}, "shares_at_the_fermi_level_percent": {"Ga 4p": 33, "Y 4d": 30, "Ru 4d": 24, "Pd 4d": 4, "Ga 4s": 3, "the rest": 5}, "states_at_the_fermi_level_per_eV_per_atom_of_its_element": {"Y 4d": 0.82, "Ru 4d": 1.3, "Pd 4d": 0.21, "Ga 4s": 0.047, "Ga 4p": 0.45}}, "ground_state": {"method": "r²SCAN", "program": "our DFT code", "energy_above_hull_meV_per_atom": 37, "magnetic_order": "none"}, "notes_on_the_results": {"notes": ["Within 1.5 eV of the Fermi level the density of states, per eV and atom and averaged over about 0.1 eV, is highest (0.80) at −1.25 eV. Within 1.5 eV of the Fermi level it is lowest (0.19) at +1.05 eV."]}, "run_times": {"this_property": ["Our DFT code, r²SCAN single point with density of states (8 atoms, 486 k-points, 2,560-point k-mesh for the density of states): 49 s on 16 vCPUs (AMD EPYC)."]}}